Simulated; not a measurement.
{"formula": "LaYO3", "space_group": "Pnma", "property": "point defect", "of": {"defect": "Cl on O's site", "site": ["O", "8d", 0.1937, 0.569, 0.692]}, "method": {"name": "HSE06 supercell at one k-point, with the atoms relaxed from where r²SCAN left them after a search in PBEsol, and corrected for its size", "program": "VASP 6.6.1, with our DFT code for the band gap and the permittivities, and pydefect 0.10.1 for the correction", "known_error": "Twenty donors' levels were 0.13 eV from measured ones on average, but the eight deeper than 0.1 eV were 0.3 off and the worst 1.2; those tests had no relaxation in the hybrid."}, "notes": ["The study in r²SCAN has these doubts. A charge more negative than −1 would be unusual for this defect, and isn't counted. Its last electrons may be trapped on the host's atoms beside it. Whether a charge more negative than −1 is stable isn't known, since that turns on an energy that this method can't give. The hybrid started only from its structures, so a level beside a charge of −3 isn't settled here either.", "Only the nearest neighbours are listed, so longer bonds may be left out. An element's sites are numbered in the order in which the structure lists them.", "The remaining notes are on the crystal's structure and ground state.", "The gap in r²SCAN is typically 20 to 30% too narrow, by our tests."], "caution": "Some of these results are doubtful; see the notes after them.", "structure": {"cell": {"a": 6.089, "b": 8.526, "c": 5.884}, "sites": [["La", "4c", 0.049, 0.25, 0.4843], ["Y", "4a", 0, 0, 0], ["O", "4c", 0.4405, 0.25, 0.6296], ["O", "8d", 0.1937, 0.569, 0.692]], "relaxed_in": "r²SCAN", "starting_structure": "a calculated one from the Materials Project"}, "values": {"host_band_gap_eV": 6.33, "stable_charges": [1, 0, -1], "further_charges_may_be_stable": true, "transition_levels": [{"charges": "+1/0", "above_valence_band_eV": 5.19, "below_conduction_band_eV": 1.14}, {"charges": "0/-1", "above_valence_band_eV": 5.5, "below_conduction_band_eV": 0.84}], "capture_of_a_carrier": {"charge_before": 0, "captures": "hole", "zero_phonon_line_eV": 5.19, "relaxation_energy_eV": 1.3, "mean_phonon_energy_meV": 45, "huang_rhys_factor": 29.2, "classical_barrier_to_nonradiative_capture_eV": 2.91, "emission_peak_if_radiative_eV": 3.89, "emission_width_at_300_K_eV": 0.68}}, "ground_state": {"method": "r²SCAN", "program": "our DFT code", "energy_above_hull_meV_per_atom": 16, "magnetic_order": "none"}, "notes_on_the_results": {"notes": ["Charges from +1 to −3 were calculated, in a supercell of 80 atoms whose images lie 11.8 Å apart. There, at one mean-value k-point, away from Γ, VASP relaxed 39 defect structures with PBEsol, and then, with r²SCAN, the best at each charge that the defect held. A relaxation stops, often at its first step in the second functional, once it is predicted to gain under 4 meV more in the first or 8 meV in the second, and that gain is counted. One that runs out of steps may have up to 50 meV left. The size correction (after Kumagai and Oba) uses a static permittivity of 29 to 58 by axis. Each of two sites of O had its own search through the charges. The numbers here are for the site O2, on which the defect costs least in r²SCAN, to within 0.05 eV, at a charge of 0.", "VASP then relaxed the perfect cell and six of the defect's structures in HSE06, on the same lattice. The perfect cell's atoms moved by up to 0.02 Å, which gained 0.00 eV, and the defect's structures were given the same moves beforehand. The valence-band top is the perfect cell's highest level, moved by r²SCAN's step from its k-point to the true top. The gap of 6.33 eV is HSE06's by our DFT code on r²SCAN's structure, plus the 0.02 eV by which relaxing widened it at the cell's k-point.", "With r²SCAN, VASP also ran the states that are stable or nearly so in a larger supercell, of 200 atoms whose images lie 15.8 Å apart, but not every run there finished and came to rest. So they all keep the first cell's energies.", "As the Fermi level rises through the gap, the defect's charge seems to go from +1 to 0, then −1, then −3. (+1/0) lies 5.19 eV above the valence-band top and 1.14 eV below the conduction-band bottom. (0/−1) lies 5.50 eV above the valence-band top and 0.84 eV below the conduction-band bottom. (−1/−3) isn't settled, and came out 5.55 eV above the valence-band top and 0.78 eV below the conduction-band bottom. It takes more than one electron at once, but there the charge −2 lies 0.04 eV higher, so near that a negative U isn't shown.", "Counting from the valence-band top, the study from r²SCAN's energies, in HSE06's gap of 6.31 eV on r²SCAN's structure, has (+1/0) at 5.12 eV; (0/−1) at 5.47 eV; (−1/−3) at 5.52 eV. Not all of that study's levels are settled.", "At a charge of +1, it has 2 Y at 2.56 to 2.60 Å, 3 La at 2.75 to 3.08 Å and 2 O at 3.11 Å, where O had 2 Y at 2.25 Å, 3 La at 2.37 to 3.11 Å and 2 O at 3.12 Å. At a charge of 0, with one unpaired electron and 83% of the atoms' spin on one La and two Y, it has 2 Y at 2.62 Å, 3 La at 2.77 to 3.03 Å and 4 O at 3.06 to 3.11 Å, where O had 2 Y at 2.25 Å, 3 La at 2.37 to 3.11 Å and 4 O at 3.12 to 3.24 Å, and one O atom has moved 0.9 Å off its site. At a charge of −1, it has 2 Y at 2.57 Å and 3 La at 2.75 to 3.15 Å, where O had 2 Y at 2.25 Å and 3 La at 2.37 to 3.11 Å, and one O atom has moved 1.2 Å away from the defect's site. At a charge of −3, it has 2 Y at 2.55 Å and 3 La at 2.76 to 3.04 Å, where O had 2 Y at 2.25 Å and 3 La at 2.37 to 3.11 Å, and 2 O atoms have moved 1.2 Å away from the defect's site.", "The defect's own relaxation in HSE06 gained 0.02 eV at +1, 0.03 eV at 0, 0.03 eV at −1, 0.04 eV at −2 and 0.10 eV at −3.", "At a charge of 0 the defect can capture a hole from the valence-band top, which frees 5.19 eV. The atoms then move, by 6.5 amu^½ Å in mass-weighted distance, and give 1.30 eV to phonons, so the emission peaks at 3.89 eV. Of that relaxation, 0.26 eV is the correction for the cell's size, mostly for the ions' polarisation beyond it. The motion and its forces are only those within the cell. By the forces that set off that motion, the phonons' mean energy is 45 meV, and so the Huang–Rhys factor is 29. That makes the band 0.57 eV wide at half its height in the cold, and 0.68 eV at 300 K. The two states' parabolas cross 2.9 eV up, which is the classical barrier to capture without light. Any error in HSE06's gap passes into these energies. Stiff modes rule the phonons' mean energy, so the Huang–Rhys factor is a lower bound. In our one test, HSE06 put the emission of C in GaN 0.6 eV too low.", "Much of the conduction-band bottom lies on La, whose 4f levels r²SCAN misplaces, so the defect's levels are less sure than usual.", "The levels on the other site are only for information, and are from r²SCAN's energies, counted from HSE06's valence-band top. On O1 it costs 0.12 eV less in mid-gap, and has (+1/−1) at 5.48 eV.", "HSE06 often makes so wide a gap too narrow, by a few tenths of an eV or, in the widest, by over 2 eV, so levels may lie further from one edge or both than is given, and one just inside the true gap may be missed."]}, "run_times": {"this_property": ["Our DFT code, r²SCAN single point (20 atoms, 36 k-points): 6 s on 4 vCPUs (AMD EPYC 9R45).", "Our DFT code, HSE06 single point with band energies (20 atoms, 24 k-points, bands at 8 k-points): 1.9 min on 16 vCPUs (AMD EPYC).", "Our DFT code, r²SCAN single point with band energies (20 atoms, 64 k-points, bands at 4 k-points): 11 s on 4 vCPUs (AMD EPYC).", "Our DFT code, r²SCAN DFPT Γ-point phonons, permittivity and Born charges with their ground state (20 atoms, 36 k-points, further k-points of its own for the field's response): 5 s on one H100 GPU.", "pydefect, finite-size charge corrections, 63 runs: 2 to 5 s each on 4 vCPUs, summing to 2.6 min.", "Its runs, timed or not, include those on the perfect crystal, and the semilocal search for the defect's structures."]}}